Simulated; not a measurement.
{"what": "The least recoil energy that knocks ZnF off a surface, as in sputtering and in the ion step of plasma atomic layer etching", "surface": "a rearranged form of amorphous InGaZnO₄ with OH, then modified (added HF: 6 in the cell, or 5.2 per nm²)", "kick": "It's given to the group ZnF, led by its Zn, with ligands that it shared with its neighbours, along the outward normal. All its atoms get the same velocity, whereas a real collision usually hits one. Of a recoil of the Zn alone, only 77% would be the motion of the group as a whole, so its threshold could be quite different.", "series": "Other records change the material, its ending, the modifier, its coverage, the kicked atoms or the angle.", "method": "Born–Oppenheimer molecular dynamics in plane-wave PAW DFT, with r²SCAN in VASP, a cutoff of 400 eV and no dipole correction. It has Γ alone, Gaussian smearing of 0.08 eV, whose free energy it follows, and the PAW files F, Ga_d, H, In_d, O and Zn.", "search": "The kicked atoms are given one common velocity, and the rest start still, at 0 K. Velocity Verlet moves them on VASP's forces, with no thermostat and a time step that keeps each move under about 0.1 Å. As bonds stretch, the electrons are solved again from spin-polarised starts, and a lower state is taken. A trial near the threshold then goes back to about where that state became the lower. The energy that it still gains is added to the outward motion of the kicked atoms and their ligands. A trial ends once the leading atom has turned back, or has come clear, with whatever it carries, by 2.5 Å more than the covalent radii's sum and at least 4 Å, or by 0.8 Å less once it's over the whole slab and pulled by under 0.2 eV/Å. One that does neither in 1.6 ps or 700 steps, or that nears the slab's next image, counts as not leaving. One that is clear counts as leaving if it has energy to spare. That is its kinetic energy along the normal, less the binding that remains and the numerical drift of the total energy, of which a hot molecule, or one with atoms that weren't kicked, is charged only its rise's share. The binding comes from the slab and the fragment calculated apart, each neutral and as it stands. Kicks are tried until one that takes it off and one that doesn't lie within 6%. That assumes that a stronger kick never does less, which can fail where the atom runs into others or can take them with it. Where that seemed likely, a weaker kick was tried too.", "limits": "This is one site and one direction, and counts only the first flight. What leaves is taken to be neutral, and the electrons stay in their lowest state that was found. Their total spin is free to change, which a real flight may be too quick for, and would then cost more. There are no vibrations, which would spread the threshold, and no spin–orbit coupling, which would lower it for a heavy open-shell atom. It isn't the ion energy at which sputtering begins, since an ion passes on only part of its energy, and that has to be turned outwards.", "check_against_measurements": "Three thresholds in r²SCAN were checked against electron-beam damage. A threshold's largest part is the energy to free an atom, which was checked by 24 elements' cohesive energies, without zero-point or spin–orbit terms. In r²SCAN those are a mean of 0.36 eV (6%) off, and the differences between elements 0.51 eV (25%), of which 94% have the right sign. The three thresholds meet the marks that were set beforehand, and those differences miss theirs, of 20%. Neither check has a surface of this sort, so it's unchecked.", "slab": "Ga₁₂In₁₂Zn₁₂F₆H₂₀O₅₅, over 116 Å². The slab was cut from a glass that the learned potential PET-MAD-S 1.6 quenched from the melt, and that r²SCAN+rVV10 relaxed to zero stress. Its lower part is held, and carries three split water molecules. That potential placed the water, and annealed the slab, and r²SCAN+rVV10 then chose among several forms. This is one patch of 1.2 nm² of one glass, whose sites differ from each other and from other patches'. All that, and any count in its name, describes the surface as it was first made. A further search with nothing added, on learned potentials and then in DFT, found a rearranged form, which is the start here. Its energy against the first, in eV a cell, is -0.44 in r²SCAN+rVV10, -0.20 in RPBE and -0.43 in rev-vdW-DF2. Back bonds broken: 3 Ga–O, 2 In–O and 1 Zn–O. New ones: 2 In–O, 1 Ga–O and 1 Zn–O. A real surface needn't have this form. The modified layer is the lowest, in r²SCAN+rVV10 in our DFT code, of those that learned potentials proposed after 8,119 trial structures. A plasma leaves a layer that is less ordered, and often thicker. Its lattice is r²SCAN+rVV10's, from our DFT code. Its free atoms were relaxed in r²SCAN in VASP, to a largest force of 0.04 eV/Å.", "threshold_in_r²SCAN": {"eV": 10.7, "between_eV": [10.41, 10.98], "found": "as the middle of those two kicks, to within 2.7%", "the_Zn_leaves_just_above_it_as": "ZnF₂(OH₂)"}, "the_kicked_atoms": {"about": "In r²SCAN, before the kick. Bonds are judged by distance, up to 1.25 times the covalent radii's sum, but none is counted between a compound's cations, and only one for an H on a non-metal. Bader's charges scatter by about 0.1 e between like atoms.", "kicked_mass_Da": 84.4, "depth_of_the_Zn_under_the_highest_atom_Å": 3.8, "bonds_to_the_rest_Å": {"Zn–O": [1.98, 2.0, 2.02], "Zn–F": [2.12], "F–Zn": [2.01]}, "bonds_within_the_group_Å": {"Zn–F": [2.05]}, "in_the_way": "Going straight, a kicked Zn would pass 1.39 Å from H 106. They're 3.25 Å apart at rest, and their covalent radii sum to 1.53. That atom is carried off too.", "Bader_charges_e": {"the_kicked_Zn": 1.35, "the_whole_group": 0.57, "mean_of_the_atoms_that_hold_it": {"F": -0.79, "O": -1.27, "Zn": 1.4}}, "the_slab's_gap_on_these_k_points_eV": 2.01}, "frozen_removal_energy": {"about": "The energy to take the kicked atoms far away with every atom frozen, theirs and the slab's, as single points on the r²SCAN structure. The slab and the free atoms are each neutral, and each the lowest that a few starting spins led to. The other methods start from r²SCAN's electronic states, and only rVV10 has long-range dispersion. Nothing relaxes, so it's more than a desorption energy.", "eV": {"r²SCAN": 8.51, "r²SCAN+rVV10": 8.84, "PBEsol": 8.16, "RPBE": 6.22, "HSE06": 8.46}, "the_methods": "agree that it costs energy", "spread_eV": 2.62, "spread_%_of_r²SCAN's": 30.8, "moments_in_r²SCAN_μB": {"free ZnF": 1, "the slab that is left": 1.0}}, "trials_in_r²SCAN": [{"kick_eV": 9.865, "outcome": "the Zn turned back", "others_that_flew_clear_and_were_taken_out": ["H₂O, with 0.23 eV along the normal"], "after_fs": 375, "steps_calculated": 251, "highest_rise_of_the_group's_centre_Å": 5.81, "drift_of_the_total_energy_%_of_the_kick": 9.3}, {"kick_eV": 10.41, "outcome": "the Zn turned back", "after_fs": 354, "steps_calculated": 237, "highest_rise_of_the_group's_centre_Å": 5.94, "drift_of_the_total_energy_%_of_the_kick": 7.7}, {"kick_eV": 10.98, "outcome": "ZnF₂(OH₂) leaves", "after_fs": 350, "steps_calculated": 236, "highest_rise_of_the_group's_centre_Å": 6.5, "binding_that_remains_eV": 0.06, "spare_eV": 0.01, "drift_of_the_total_energy_%_of_the_kick": 6.9}, {"kick_eV": 11.58, "outcome": "ZnF₂(OH₂) leaves", "after_fs": 329, "steps_calculated": 227, "highest_rise_of_the_group's_centre_Å": 6.81, "binding_that_remains_eV": 0.07, "spare_eV": 0.42, "drift_of_the_total_energy_%_of_the_kick": 5.6}, {"kick_eV": 12.22, "outcome": "ZnF₂(OH₂) leaves", "after_fs": 291, "steps_calculated": 206, "highest_rise_of_the_group's_centre_Å": 6.71, "binding_that_remains_eV": 0.09, "spare_eV": 0.77, "drift_of_the_total_energy_%_of_the_kick": 4.7}], "the_slowest_flight_that_left": {"about": "In r²SCAN, after the kick of 10.98 eV. The rise, the kinetic energy and the pull are along the normal, for the centre of mass of the kicked atoms with any ligands that hung on them, less any that have broken away. Their moment is that within the PAW spheres, which hold only part of it.", "columns": ["fs", "rise_Å", "kinetic_energy_eV", "the_cell's_potential_energy_eV", "pull_back_eV_per_Å", "moment_μB"], "rows": [[10.3, 0.51, 10.12, 0.83, 3.0, 0.0], [22.3, 1.06, 8.14, 2.46, 3.99, 0.0], [34.3, 1.54, 6.34, 3.67, 3.28, 0.0], [48.05, 2.03, 4.9, 4.65, 2.7, 0.0], [64.29, 2.54, 3.78, 5.36, 1.8, 0.0], [80.79, 3.0, 3.04, 5.52, 1.37, 0.0], [101.79, 3.52, 2.32, 5.37, 1.23, 0.0], [124.11, 4.01, 2.0, 6.05, -0.27, 0.0], [148.11, 4.51, 1.61, 5.74, 1.99, 0.0], [179.61, 5.02, 0.96, 6.14, -0.8, 0.0], [212.39, 5.51, 0.79, 6.52, 1.59, 0.0], [263.39, 6.01, 6.45, 0.65, 0.0]], "hardest_pull_eV_per_Å": 3.99, "at_a_rise_of_Å": 1.06, "as_ZnF₂(OH₂)_comes_clear": {"angle_from_the_normal_deg": 50, "kinetic_energy_of_its_sideways_motion_eV": 0.43, "kinetic_energy_of_its_rotation_and_vibration_eV": 1.02, "kinetic_energy_of_the_slab_eV": 2.33, "largest_move_of_an_atom_of_the_slab_Å": 3.99}}, "tests_of_the_method": {"The frozen removal energy in r²SCAN on a shifted 2×2 mesh": {"eV": 8.54, "difference_eV": 0.02, "difference_%": 0.3}, "The frozen removal energy in r²SCAN with harder or semicore PAW files at 600 eV": {"eV": 8.53, "difference_eV": 0.02, "difference_%": 0.2}}, "structure": {"about": "In Å, with atoms counted from 0.", "cell": [[10.829, 0.0, 0.0], [0.318, 10.751, 0.0], [0.0, 0.0, 26.8]], "symbols": ["O", "O", "Zn", "Zn", "O", "In", "In", "O", "O", "O", "Zn", "O", "O", "In", "Ga", "Ga", "O", "O", "O", "O", "O", "Zn", "O", "In", "In", "O", "O", "O", "O", "In", "O", "In", "Zn", "O", "Ga", "Zn", "In", "O", "Zn", "O", "O", "H", "H", "O", "H", "H", "O", "H", "H", "In", "O", "O", "O", "O", "Ga", "O", "O", "Zn", "O", "O", "Ga", "O", "O", "O", "Ga", "Ga", "In", "Zn", "Zn", "In", "In", "Ga", "O", "O", "O", "Ga", "O", "O", "Zn", "Zn", "O", "O", "O", "O", "Ga", "Ga", "Ga", "O", "O", "O", "O", "O", "O", "O", "O", "O", "O", "H", "H", "H", "F", "H", "F", "H", "F", "H", "H", "H", "H", "H", "H", "F", "F", "H", "H", "F", "H"], "positions": [[8.868, 9.608, 3.05], [4.489, 2.702, 5.114], [3.717, 7.121, 3.902], [6.086, 3.032, 4.03], [6.423, 4.947, 3.963], [3.377, 4.463, 5.578], [2.622, 1.39, 5.402], [1.716, 3.176, 5.243], [3.888, 10.652, 4.162], [0.259, 7.92, 5.051], [0.766, 6.134, 4.088], [2.601, 5.678, 4.016], [10.501, 5.272, 5.447], [7.698, 0.346, 4.124], [4.83, 9.322, 5.173], [9.493, 8.29, 4.071], [5.386, 7.717, 4.442], [3.435, 8.628, 6.243], [8.09, 4.944, 6.619], [6.345, 10.305, 5.376], [8.415, 7.617, 5.45], [1.709, 9.127, 5.236], [9.246, 10.39, 5.787], [6.727, 6.307, 5.645], [10.23, 7.105, 6.838], [7.258, 2.042, 5.269], [2.184, 5.177, 7.183], [3.678, 0.929, 7.12], [9.913, 2.411, 6.734], [0.573, 3.853, 6.89], [4.987, 5.459, 6.582], [7.68, 9.351, 6.783], [4.381, 7.154, 7.381], [0.994, 0.127, 5.881], [10.218, 0.599, 6.681], [8.079, 2.971, 6.749], [5.629, 1.426, 6.6], [6.286, 7.765, 7.385], [2.419, 8.978, 7.968], [6.467, 2.804, 7.964], [10.09, 6.826, 2.95], [9.985, 6.903, 2.0], [9.552, 5.044, 5.396], [6.706, 1.677, 2.732], [6.159, 1.301, 2.038], [6.772, 5.285, 3.134], [2.513, 8.651, 3.381], [1.832, 8.44, 2.737], [3.297, 10.146, 3.561], [2.254, 5.5, 9.245], [0.593, 8.48, 7.822], [3.349, 7.449, 8.943], [10.399, 5.433, 8.203], [7.053, 5.74, 9.172], [10.296, 9.266, 9.092], [8.785, 8.322, 8.383], [6.547, 0.091, 8.123], [5.675, 4.62, 8.266], [2.822, 10.248, 9.412], [1.516, 2.27, 8.378], [2.977, 1.203, 8.79], [10.003, 0.283, 8.523], [4.512, 1.594, 9.847], [8.69, 3.078, 9.349], [8.721, 4.937, 8.837], [7.147, 7.605, 9.252], [6.817, 1.779, 9.697], [4.179, 8.765, 10.139], [9.161, 0.905, 12.269], [1.524, 2.711, 12.15], [10.559, 2.201, 9.469], [4.744, 4.208, 11.15], [7.884, 7.852, 11.061], [0.094, 1.302, 11.319], [10.221, 6.788, 12.749], [7.941, 4.107, 11.658], [7.711, 0.454, 10.923], [0.968, 4.003, 10.509], [10.809, 8.631, 12.696], [1.575, 10.456, 10.981], [6.37, 3.365, 11.082], [6.079, 9.127, 9.846], [9.147, 5.223, 10.803], [11.084, 9.013, 10.707], [8.413, 6.956, 12.579], [7.267, 9.59, 11.399], [0.036, 5.444, 11.532], [7.411, 5.411, 12.931], [10.11, -1.763, 14.719], [3.479, 3.607, 12.411], [1.333, 6.589, 10.779], [8.737, 2.801, 12.678], [14.823, 8.675, 12.059], [0.316, 4.249, 13.066], [1.501, 1.647, 14.065], [4.121, 4.568, 9.499], [6.137, 9.673, 12.851], [-1.637, -2.097, 14.783], [6.052, -0.547, 8.758], [1.016, 7.526, 10.627], [7.883, 7.874, 14.083], [10.031, -0.778, 14.694], [10.043, 0.791, 14.092], [4.208, 1.301, 10.732], [5.041, 5.756, 12.092], [4.838, 9.087, 12.503], [2.04, 0.851, 13.921], [3.518, 4.261, 13.124], [14.004, 8.982, 12.504], [0.399, 4.708, 13.912], [6.448, 5.622, 12.82], [3.08, 11.796, 11.639], [9.033, 9.705, 12.598], [0.539, 1.285, 14.163], [6.583, 9.2, 13.576], [12.543, 9.628, 12.854], [-1.344, 3.182, 13.173]], "held_atoms": [0, 1, 2, 3, 4, 5, 6, 7, 8, 9, 10, 11, 12, 13, 14, 15, 16, 17, 18, 19, 20, 21, 22, 23, 24, 25, 26, 27, 28, 29, 30, 31, 32, 33, 34, 35, 36, 37, 38, 39, 40, 41, 42, 43, 44, 45, 46, 47, 48], "kicked_atoms": [79, 115], "direction_of_the_kick": [0, 0, 1], "moves_of_over_0.2_Å_by_the_end_of_the_trial_at_10.98_eV": {"In 49": [-0.01, -0.19, 0.13], "O 51": [0.0, -0.23, 0.03], "Zn 57": [-0.18, -0.03, 0.11], "O 61": [0.21, 0.05, 0.08], "O 62": [-0.25, -0.14, 0.27], "O 63": [0.17, -0.04, 0.12], "In 66": [0.5, -0.16, -0.18], "Zn 67": [-0.25, -0.18, 0.08], "Zn 68": [0.04, -0.38, -0.34], "In 69": [-0.46, 0.13, 0.58], "In 70": [0.27, 0.0, 0.38], "Ga 71": [-0.3, -1.04, -0.1], "O 73": [-0.08, 0.11, 0.38], "Ga 75": [-0.22, -0.28, 0.03], "O 76": [0.13, -0.43, -0.21], "O 77": [-0.07, 0.02, 0.31], "Zn 79": [0.73, 2.43, 6.86], "O 80": [-0.03, -0.43, -0.19], "O 82": [-0.25, -0.05, 0.11], "O 83": [-0.08, -0.1, 0.16], "Ga 84": [-0.23, -0.2, -0.03], "Ga 85": [-0.21, -0.17, -0.14], "Ga 86": [-0.24, 0.07, 0.02], "O 87": [-0.22, -0.23, 0.0], "O 88": [1.99, 0.37, -0.95], "O 89": [-0.28, -1.27, 0.03], "O 91": [-0.3, -0.37, -0.06], "O 92": [0.07, -0.62, 0.0], "O 93": [-0.57, -0.02, 0.29], "O 94": [-0.87, 1.52, 5.98], "O 95": [-0.18, -0.44, 0.05], "O 96": [-0.23, -0.21, -0.18], "H 97": [3.76, 0.33, -1.31], "F 100": [-0.47, -0.14, -0.16], "H 101": [2.18, 0.36, -0.92], "F 102": [2.52, -0.36, 3.29], "H 103": [-0.12, -0.57, 0.01], "F 104": [-0.31, -1.16, 0.07], "H 105": [0.07, -0.59, -0.01], "H 106": [-1.04, 2.79, 6.88], "H 107": [0.08, -1.89, 0.2], "H 108": [0.96, -1.85, -0.18], "H 109": [-0.52, 0.09, 0.21], "H 110": [-0.23, -0.38, 0.02], "F 111": [-1.47, 0.65, 2.81], "F 112": [0.51, 0.28, 0.73], "H 113": [-0.85, 1.83, 6.06], "F 115": [1.23, 5.05, 5.23], "H 116": [-0.41, -0.39, 0.08]}}, "run_times": ["r²SCAN relaxation in VASP (117 atoms): 1,440 s on 32 vCPUs (AMD EPYC).", "single point in VASP (r²SCAN), 9 runs (111 to 117 atoms): 120 to 1,012 s each on 32 vCPUs (AMD EPYC, Intel Xeon).", "single points of a free atom or molecule in VASP, in several spin states (r²SCAN), 5 runs (2 to 6 atoms): 56 to 363 s each on 16 vCPUs (AMD EPYC, Intel Xeon).", "a leg of a r²SCAN trajectory in VASP, 20 runs (117 atoms): 257 to 5,225 s each on 32 vCPUs (AMD EPYC, Intel Xeon).", "single points in VASP (r²SCAN, r²SCAN+rVV10, PBEsol, RPBE), 2 runs (115 to 117 atoms): 260 to 688 s each on 32 vCPUs (Intel Xeon).", "single points of a free atom or molecule in VASP, in several spin states (r²SCAN, r²SCAN+rVV10, PBEsol, RPBE) (2 atoms): 79 s on 16 vCPUs (AMD EPYC).", "r²SCAN single point in VASP, with Bader's charges by critic2 (117 atoms): 183 s on 32 vCPUs (Intel Xeon).", "single points in VASP (r²SCAN, HSE06), 2 runs (115 to 117 atoms): 823 to 1,804 s each on 32 vCPUs (AMD EPYC).", "single points of a free atom or molecule in VASP, in several spin states (r²SCAN, HSE06) (2 atoms): 73 s on 16 vCPUs (AMD EPYC)."]}